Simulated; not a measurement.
{"formula": "Y2PdIn", "space_group": "P4/mmm", "property": "plasma frequency and Fermi velocity", "method": {"name": "r²SCAN", "program": "The DFT code and BoltzTraP2 26.3.1", "known_error": "In our tests on 28 metals, its plasma frequencies missed the measured ones by 13% in the median and were mostly too high, most of all in the magnets Fe and FeSn, at 1.7 and 2.6 times the measured."}, "notes": ["BoltzTraP2 interpolated the bands from 495 irreducible k-points. The sums over the Fermi surface are at 300 K, without spin–orbit coupling. The plasma frequency is Drude's, unscreened. All electrons are taken to have one mean free path λ, which isn't calculated. Correlations that make electrons heavier are left out."], "caution": "The crystal's structure or ground state is in some doubt; see the notes after the results.", "structure": {"cell": {"a": 5.104, "c": 3.699}, "sites": [["Y", "2e", 0, 0.5, 0.5], ["Pd", "1a", 0, 0, 0], ["In", "1c", 0.5, 0.5, 0]], "relaxed_in": "r²SCAN", "starting_structure": "a calculated one from the Alexandria database"}, "values": {"plasma_frequency_eV": 4.38, "rms_fermi_velocity_1e5_m_per_s": 6.01, "resistivity_times_mean_free_path_1e-16_ohm_m2": 16.0, "lowest_plasma_frequency_eV": 4.3, "highest_plasma_frequency_eV": 4.54, "resistivity_times_mean_free_path_along_best_axis_1e-16_ohm_m2": 14.0, "resistivity_times_mean_free_path_along_worst_axis_1e-16_ohm_m2": 17.2}, "ground_state": {"method": "r²SCAN", "program": "dft", "energy_above_hull_meV_per_atom": 105, "magnetic_order": "none"}, "notes_on_the_results": {"notes": ["The plasma frequency is 4.30 eV in the ab plane and 4.54 along c, with a root mean square of 4.38. On their own k-mesh, these sums have 0.49 states per eV and atom at the Fermi level.", "The resistivity times λ is 17.2 × 10⁻¹⁶ Ω m² in the ab plane and 14.0 along c, with a harmonic mean of 16.0.", "The remaining notes are on the crystal's structure and ground state.", "Another structure of this formula, one from Alexandria in space group P4/mmm too but with its atoms arranged differently, lies 64 meV per atom below the crystal."]}, "run_times": {"this_property": ["r²SCAN single point with band energies, 5 runs (4 atoms, 448 k-points): from 15 s (bands at 210 k-points) to 39 s (bands at 495 k-points) on 4 vCPUs (Intel Xeon), summing to 1.8 min.", "BoltzTraP2, band interpolation and Boltzmann transport, 3 runs (4 atoms, 5 bands): from 5 s (90 irreducible k-points) to 6 s (495 irreducible k-points) on 4 vCPUs (AMD EPYC), summing to 17 s.", "Together these used 8.5 vCPU-minutes."]}}